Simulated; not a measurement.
{"series": "The size of Mg on a site of Ni in metals", "what_changes": "the host", "about": "These values are gathered from the members' own records, and the series may have further members that aren't given here. A pair of members is compared in the methods that have both. The methods disagree on it if two put it in opposite orders, each by more than any stated margin, and it's otherwise too close to tell if one is within that margin. Signs are counted likewise. A percentage is null where the mean size is within the margin. Agreement between methods doesn't show that they're right.", "quantities": [{"quantity": "the relaxation volume, in Å³", "methods_and_checks": ["Plane-wave PAW DFT, from supercells' stresses, with each method on its own lattice. On about 4×4×4 k-points the main method (PBEsol, or RPBE in Fe, Co and Ni) missed 63 measured volumes of solutes and vacancies in elemental metals by just over 25% of their mean size on average, with every clear sign right, which narrowly fails a mark that was set beforehand. It was worst in iron and for both vacancies that were checked, whose contractions came out about twice the measured ones. No compound was checked. The series' departures from straight lines depend on the k-mesh, and are unsure."], "members": [{"member": "B2 NiAl", "PBEsol": 9.3, "r²SCAN": 9.2, "RPBE": 9.9}, {"member": "fluorite-type NiSi2", "PBEsol": 17.0, "r²SCAN": 18.0, "RPBE": 18.5}, {"member": "orthorhombic NiSi", "PBEsol": 9.9, "r²SCAN": 10.3, "RPBE": 10.7}], "agreement": {"margin": 0.7, "all methods": {"on_each_member's_sign": {"agree": 3, "disagree": 0}, "on_each_pair's_order": {"agree": 2, "disagree": 0, "too_close_to_tell": 1}}, "r²SCAN against PBEsol": {"on_each_member's_sign": {"agree": 3, "disagree": 0}, "on_each_pair's_order": {"agree": 2, "disagree": 0, "too_close_to_tell": 1}, "mean_difference": 0.433, "mean_absolute_difference_as_percent_of_the_mean_size": 4.1, "mean_absolute_difference_in_changes_between_members_as_percent_of_their_mean_size": 14.3}, "RPBE against PBEsol": {"on_each_member's_sign": {"agree": 3, "disagree": 0}, "on_each_pair's_order": {"agree": 2, "disagree": 0, "too_close_to_tell": 1}, "mean_difference": 0.967, "mean_absolute_difference_as_percent_of_the_mean_size": 8.0, "mean_absolute_difference_in_changes_between_members_as_percent_of_their_mean_size": 11.7}}}]}